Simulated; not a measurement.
{"formula": "Y4FeAu", "space_group": "C2/c", "property": "Bader charges", "method": {"name": "r²SCAN, with Bader's analysis of the density", "program": "our DFT code", "known_error": "In our tests on over 100 crystals, our DFT code's and VASP's mean charges of an element differed by 0.01 e in the median, and by about 0.3 e at most, in perchlorates, where our DFT code's match a calculation with all the electrons."}, "notes": ["Sites are numbered by element in the order of the structure's list, and are given only where an element's atoms differ by 0.05 e or more.", "A Bader charge is not an oxidation state: in a salt it's usually smaller, and in an alloy it also counts how the atoms share the space.", "Our own script averages the atoms' charges, and gives any maximum of the density on a bond between two like atoms of a non-metal or metalloid to those atoms.", "The values leave out spin–orbit coupling.", "The remaining notes are on the crystal's structure and ground state.", "r²SCAN puts the magnetic metals Cr, Fe and Co too low in energy beside many of their compounds, so one that has been made can seem unstable, most of all where that element is among its competing phases.", "r²SCAN can give a metal moments that are too large, or that the real one lacks, and can choose the wrong order."], "caution": "Some of these results are doubtful; see the notes after them.", "structure": {"cell": {"a": 9.019, "b": 13.225, "c": 6.321, "beta": 122.23}, "sites": [["Y", "8f", 0.1219, 0.1752, 0.0975], ["Y", "8f", 0.2067, 0.4353, 0.2843], ["Fe", "4e", 0, 0.9994, 0.25], ["Au", "4e", 0, 0.6332, 0.25]], "relaxed_in": "r²SCAN", "starting_structure": "a calculated one from the Alexandria database"}, "values": {"mean_charges_e": null}, "ground_state": {"method": "r²SCAN", "program": "our DFT code", "energy_above_hull_meV_per_atom": 125, "magnetic_order": "antiferromagnetic"}, "notes_on_the_results": {"notes": ["A run for this analysis departs from the ground state's: the energy differs by over 25 meV per atom and a moment differs by 2.58 μB. So one of the two isn't converged, or they are in different states. For that reason its figures, which follow, don't count as the crystal's values.", "Bader charges, in e, as each element's mean: Y +1.23, Fe −2.40 and Au −2.54.", "Where an element's atoms differ, their charges by site are: Y1 +1.27 and Y2 +1.19.", "The atoms' regions have mean volumes, in Å³, of: Y 21.7, Fe 31.2 and Au 41.5."]}, "run_times": {"this_property": ["Our DFT code, r²SCAN single point with Bader charges (24 atoms, 160 k-points, spin-polarised): 15 min on 16 vCPUs (Intel Xeon)."]}}